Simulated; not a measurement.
{"title": "Dissociative adsorption, on bare Ti(0001): H₂ dissociates at a bond to H", "sort": "dissociative adsorption", "process": "Steps of this sort occur in chemical vapour and atomic layer deposition. These molecules and this surface are one of many combinations that were calculated for comparison, and need not be a working process.", "equation": "H₂ → H* + H*", "notation": "A star marks what is bound to the surface.", "surface": "bare Ti(0001)", "molecules": ["H₂, hydrogen"], "series": [{"series": "on several surfaces: H₂ dissociates at a bond to H", "what_changes": "the surface", "here": "bare Ti(0001)"}, {"series": "on bare Ti(0001): HY dissociates at a bond to H", "what_changes": "the molecule HY", "here": "H₂"}], "method": {"slab": "The slab was cut from the bulk crystal, with 4 atomic layers. The lowest 2 are held at the bulk's places. The cell has r²SCAN+rVV10's own lattice constants. For this record DFT relaxed all but the 32 held atoms of the slab's 64 (Ti₆₄), in a periodic cell of 11.71 by 11.71 Å at 120° (1.19 nm²) that is 27.5 Å high.", "dft": "Plane-wave PAW DFT in our DFT code, with a cutoff of 510 eV (around which the plane waves fade out), a 3×3 mesh of k-points centred on Γ, Gaussian smearing of 0.2 eV and a dipole correction. Each gas is one molecule in a box, at the same cutoff. Structures were converged on r²SCAN+rVV10's own forces, to 0.03 eV/Å unless a doubt says otherwise, by our optimiser, in which a learned potential only chooses the next point. Each energy is then a single point with a search for lower electronic states, magnetic ones included. That search keeps the metal's magnetic order.", "search": "Paths were searched with the potential PET-MAD (PET-MAD-S 1.6, learned from r²SCAN without spin), with D3(BJ) added. From 2 choices of reacting atoms it relaxed 195 poses with the bonds half made, tried to climb from 15 of them to saddles, and drove the bonds from 20 other starts, and found 17 paths, repeats included. The choices were of these sorts: over one Ti atom; with the molecule's H brought to a Ti atom bonded to nine Ti, and its H to a Ti atom bonded to nine Ti. A second learned potential made 124 further searches for saddles and relaxed 200 poses of the adsorbed gas. 2 of the lowest paths were then tried in DFT. The record gives one that runs downhill from the gas if there is one, and otherwise the lowest, preferring those without side reactions. A lower path, or another reaction altogether, may exist. Any barrier between the gas and the path's start wasn't searched for in DFT.", "zero_point_terms": "They are harmonic, from the vibrations of 4 atoms at and around the reacting bonds, with all the others held. Each is for r²SCAN+rVV10's own states, and needn't suit a method whose value is between others.", "warnings": "The optimiser's points go through the program's interface for dynamics, which can warn of a trajectory's energy whenever the search jumps to an unrelated structure. A real change of electronic state at a given structure shows against its single point, and is then listed as a doubt."}, "known_errors": ["This sort of step missed our check against measurements. Against 10 barriers from the gas to the dissociation of H₂, CH₄ and NH₃ on elemental metals, derived from experiments, r²SCAN+rVV10 was off by 0.34 eV on average (55% of their mean size), and too low in 9. Of 24 differences over 0.3 eV between those cases, r²SCAN+rVV10 had the right sign in 24, and was off by 0.26 eV (35%) on average. Most of the references are for a rigid face, where ours relaxes. That of H₂ on Ru is on the way in from the gas, where ours is a later saddle. No precursor was checked.", "In 97 random steps of this kind, searched with one potential, a second search with twice the tries found a path more than 0.1 eV lower, or one with no barrier, in 16, where barriers averaged 0.9 eV. Three slower ones hadn't ended, and neither search can find a mechanism that wasn't among its routes.", "On our structures, mostly of non-metals, VASP's single points repeated 133 of r²SCAN+rVV10's barriers to 0.008 eV on average (1% of their mean size), and 159 reaction energies to 0.012 eV (1%). A finer k-mesh moved such values by under 0.01 eV on average (under 1%), and by 0.17 eV at most.", "Energies are electronic ones, extrapolated to no smearing, with no zero-point, thermal or entropy terms and no spin–orbit coupling. They hold for this slab and coverage, and the slab's size wasn't varied for this case."], "doubts": ["Some of these results are doubtful; see the notes after them."], "reacting_bonds": {"site_and_mechanism": "with the molecule's H brought to a Ti atom bonded to nine Ti, and its H to a Ti atom bonded to nine Ti", "bonds_to_break": ["H66–H65"], "pairs_that_the_search_drew_together": ["H66–Ti57", "H65–Ti58"]}, "outcome": "No barrier was found along this path. DFT followed it downhill to the reacted state. It starts 0.03 eV below the reactants apart, with the gas's nearest atom 3.5 Å from one of the surface's. The gas can also stay whole, as the adsorbed complex, and the barrier from that is unknown.", "values": [{"quantity": "barrier from the path's start to its end", "definition": "No saddle was found, in r²SCAN+rVV10. The other methods didn't test that.", "eV": {"r²SCAN+rVV10": 0.0}}, {"quantity": "adsorption energy", "definition": "The energy of the adsorbed complex less that of the reactants apart. It's negative where the gas binds, before it reacts. Only places near the reacting sites were searched.", "eV": {"r²SCAN+rVV10": -0.17, "rev-vdW-DF2": -0.26, "RPBE": -0.03}, "zero_point_term_to_add_eV": {"r²SCAN+rVV10": 0.07}}, {"quantity": "reaction energy", "definition": "The energy of the path's end less that of the reactants apart. It's negative where the step releases energy. The product is the minimum in which this path ends, and may not be the lowest.", "eV": {"r²SCAN+rVV10": -2.22, "rev-vdW-DF2": -2.03, "RPBE": -1.79}, "zero_point_term_to_add_eV": {"r²SCAN+rVV10": 0.11}}, {"quantity": "reaction energy to the lowest product found", "definition": "The same equation's energy, to the lowest product of a separate search over sites and conformers, which a learned potential proposed and DFT relaxed. No path to that product was calculated. This case's series take this value. Its route or site, before it relaxed: over one Ti atom. In it H65 is bonded to Ti60, Ti57 and Ti61; H66 is bonded to Ti57, Ti58 and Ti62.", "eV": {"r²SCAN+rVV10": -2.43, "rev-vdW-DF2": -2.18, "RPBE": -1.97}}], "notes": ["rev-vdW-DF2's values are less sure, since the program warned of the surface before the step, the path's end and the adsorbed complex (unconfirmed state).", "In rev-vdW-DF2 the atoms' moments differ much from r²SCAN+rVV10's in the surface before the step, the path's end and the adsorbed complex.", "In RPBE the atoms' moments differ much from r²SCAN+rVV10's in the surface before the step, the path's end and the adsorbed complex."], "states": {"about": "All of these are r²SCAN+rVV10's, unless a key names another method. An atom's number is its place in the cell, and a bonded neighbour is any atom within about 1.3 times the sum of the covalent radii, which at a saddle can be a mere contact. Energies count from the surface before the step, with any arriving gas far away. Stiff vibrations are the harmonic ones above 1300 cm⁻¹, of the atoms around the reacting bonds alone. Bader's charges are left out where their basins were doubtful, and on a slab with covalent bonds between like atoms, where their signs can mislead. Löwdin's are on another scale, and are too positive by the electrons that their orbitals miss, as their mean shows. Atoms' moments are Hirshfeld's. Where a molecule has no bound empty level, its LUMO is a state of its box. A d band's centre is taken from 10 eV below the Fermi level to 5 eV above. The dipole is the whole cell's, and is positive where its positive end is on top.", "in_order": [{"state": "the surface before the step", "is": "a minimum", "bonded_neighbours_Å": {"Ti57": "9 Ti at 2.77 to 2.93", "Ti58": "9 Ti at 2.77 to 2.93"}, "loewdin_charges_e": {"Ti57": 0.2, "Ti58": 0.2, "mean of all atoms": 0.18}, "moments_muB": {"cell": 0.58, "Ti57": -1.5, "Ti58": -1.5}, "work_function_eV": 4.06, "d_band_centres_from_the_fermi_level_eV": {"Ti57": 1.01, "Ti58": 1.0}, "cell's_moment_by_method_muB": {"r²SCAN+rVV10": 0.6, "rev-vdW-DF2": 13.9, "RPBE": 1.9}, "dipole_e_Å": 0.01}, {"state": "the arriving gas", "is": "a molecule of H₂", "lengths_Å": {"H66–H65": 0.74}, "stiff_vibrations_per_cm": [4432], "bonded_neighbours_Å": {"H65": "H66 0.74", "H66": "H65 0.74"}, "bader_charges_e": {"H65": 0.0, "H66": 0.0}, "loewdin_charges_e": {"H65": 0.04, "H66": 0.04, "mean of all atoms": 0.04}, "homo_lumo_gap_eV": {"r²SCAN+rVV10": 10.91}}, {"state": "the adsorbed complex", "is": "a minimum off the path, the lowest that was found with the gas whole, which may lie at another site", "energy_eV": -0.17, "lengths_Å": {"H66–H65": 0.85, "H66–Ti57": 1.92, "H65–Ti57": 1.93}, "stiff_vibrations_per_cm": [1453, 2646], "bonded_neighbours_Å": {"Ti57": "H66 1.92, H65 1.93, 9 Ti at 2.79 to 2.91", "H65": "H66 0.85, Ti57 1.93", "H66": "H65 0.85, Ti57 1.92"}, "loewdin_charges_e": {"Ti57": 0.18, "H65": -0.03, "H66": -0.03, "mean of all atoms": 0.17}, "moments_muB": {"cell": 1.77, "Ti57": -0.53, "H65": -0.04, "H66": -0.03}, "work_function_eV": 4.09, "dipole_e_Å": -0.01, "other_bonds_since_the_reactants": "Ti57–H65 formed"}, {"state": "the path's start", "is": "no minimum, but the point from which DFT's free relaxation began, as the potential's search placed it", "energy_eV": -0.03, "lengths_Å": {"H66–H65": 0.74, "H66–Ti57": 3.56, "H65–Ti58": 4.28}}, {"state": "the path's end", "is": "a minimum", "energy_eV": -2.22, "lengths_Å": {"H66–H65": 2.06, "H66–Ti57": 1.98, "H65–Ti58": 1.91}, "stiff_vibrations_per_cm": [1322], "bonded_neighbours_Å": {"Ti57": "H65 1.98, H66 1.98, 9 Ti at 2.73 to 2.99", "Ti58": "H65 1.91, 9 Ti at 2.77 to 2.93", "H65": "Ti58 1.91, Ti53 1.98, Ti57 1.98", "H66": "Ti56 1.91, Ti53 1.98, Ti57 1.98"}, "loewdin_charges_e": {"Ti57": 0.34, "Ti58": 0.26, "H65": -0.32, "H66": -0.32, "mean of all atoms": 0.17}, "moments_muB": {"cell": 2.54, "Ti57": -1.08, "Ti58": -1.12, "H65": -0.05, "H66": -0.05}, "work_function_eV": 4.1, "dipole_e_Å": -0.02, "other_bonds_since_the_reactants": "Ti53–H65, Ti53–H66, Ti56–H66 and Ti57–H65 formed"}]}, "structures": {"about": "Positions in Å of the reacting groups and the atoms that hold them, with the vacuum along +z. The slab is periodic in its plane, so two bonded atoms may be printed a cell apart. The minima and saddles are r²SCAN+rVV10's.", "the path's start": "Ti53 4.39 0.84 12.97; Ti56 5.85 -1.69 12.96; Ti57 7.32 0.84 13.00; Ti58 5.86 3.38 12.97; H65 7.03 1.22 16.46; H66 6.96 0.48 16.52", "the path's end": "Ti53 4.49 0.85 13.08; Ti56 5.86 -1.72 12.94; Ti57 7.22 0.85 13.08; Ti58 5.86 3.39 12.93; H65 5.85 1.87 14.08; H66 5.85 -0.18 14.07"}, "notes_on_the_results": {"doubts": ["This slab's lowest state is magnetic in r²SCAN+rVV10, and more weakly so in RPBE, which wasn't checked against a measurement.", "The program warned of the lowest product in rev-vdW-DF2 (unconfirmed state).", "An adsorbate that quenches this slab's large moments in r²SCAN+rVV10 pays for that, so it may bind too weakly there."]}, "run_times": ["search for the step's paths with the learned potential PET-MAD and D3(BJ) (66 atoms): 1,923 s on 16 vCPUs (AMD EPYC).", "first guesses at the step's saddles with the learned potential PET-MAD and D3(BJ) (66 atoms): 96 s on 16 vCPUs (Intel Xeon).", "searches for saddles and their ends with a learned potential, and not DFT, 3 runs (66 atoms): 7 to 90 s each on one shared H100.", "turning groups about their bonds, with no energies: 2 s on 4 vCPUs (AMD EPYC).", "relaxations with a learned potential, and not DFT, 2 runs (66 atoms): 10 to 20 s each on one shared H100.", "checks of the proposed structures with the learned potential PET-MAD and D3(BJ), 2 runs (66 atoms): 19 to 56 s each on 8 vCPUs (AMD EPYC).", "r²SCAN+rVV10 relaxation in our DFT code, with the learned potential PET-MAD choosing the steps, 7 runs (64 to 66 atoms): 346 to 1,338 s each on 32 vCPUs (AMD EPYC, Intel Xeon).", "r²SCAN+rVV10 single point in our DFT code, with a search for lower electronic states, 9 runs (64 to 66 atoms): 278 to 610 s each on 32 vCPUs (AMD EPYC, Intel Xeon).", "r²SCAN+rVV10 relaxation of a molecule in our DFT code, with the learned potential PET-MAD choosing the steps (2 atoms): 11 s on 8 vCPUs (AMD EPYC).", "r²SCAN+rVV10 single point of a molecule in our DFT code, with a search for lower electronic states (2 atoms): 13 s on 8 vCPUs (AMD EPYC).", "r²SCAN+rVV10 search for saddles and their ends in our DFT code, with the learned potential PET-MAD choosing the steps (66 atoms): 6,131 s on 32 vCPUs (AMD EPYC).", "search for the lowest product with the learned potential PET-MAD and D3(BJ) (66 atoms): 110 s on 16 vCPUs (AMD EPYC).", "rev-vdW-DF2 single point in our DFT code, with a search for lower electronic states, 2 runs (64 to 66 atoms): 812 to 1,999 s each on 32 vCPUs (AMD EPYC, Intel Xeon).", "RPBE single point in our DFT code, with a search for lower electronic states, 2 runs (64 to 66 atoms): 211 to 336 s each on 32 vCPUs (AMD EPYC, Intel Xeon).", "rev-vdW-DF2 single point of a molecule in our DFT code, with a search for lower electronic states (2 atoms): 9 s on 8 vCPUs (AMD EPYC).", "RPBE single point of a molecule in our DFT code, with a search for lower electronic states (2 atoms): 5 s on 8 vCPUs (AMD EPYC).", "rev-vdW-DF2 single points on 2 structures in our DFT code, with a search for lower electronic states (66 atoms): 1,912 s on 32 vCPUs (AMD EPYC).", "RPBE single points on 2 structures in our DFT code, with a search for lower electronic states (66 atoms): 445 s on 32 vCPUs (AMD EPYC).", "r²SCAN+rVV10 force constants by finite differences in our DFT code, 3 runs (64 to 66 atoms): 1,179 to 2,774 s each on 32 vCPUs (Intel Xeon).", "r²SCAN+rVV10 force constants by finite differences in our DFT code (2 atoms): 19 s on 8 vCPUs (AMD EPYC)."]}